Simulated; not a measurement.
{"property": "XPS core-level shifts at a defect", "host": "monoclinic HfO₂", "formula": "HfO2", "space_group": "P2_1/c", "defect": "C on a site of O next to Ta on a site of Hf", "symbol": "C_O–Ta_Hf(-1)", "charge": -1, "series": ["Core-level shifts of C in monoclinic HfO₂", "Core-level shifts of Ta in monoclinic HfO₂", "Core-level shifts of the host's atoms around a guest on a site of O next to Ta on a site of Hf in monoclinic HfO₂"], "method": "Every value is calculated by DFT, and not measured, in the plane-wave PAW program VASP 6.6.1. The cell has 144 sites, on a lattice from r²SCAN in our DFT code, with one mean-value k-point, a cutoff of 410 eV and the PAW files C, Hf_sv_GW, O and Ta_pv. The start is the lowest state of this charge in an earlier search of many sites, shapes and spins, in r²SCAN and HSE06. Its relaxation is in the meta-GGA r²SCAN, as a closed shell. That state's bonds, charges and core levels are used to choose at most three atoms, within 5.5 Å of the defect. On that structure, r²SCAN, the screened hybrid HSE06 and the GGA PBEsol give each one's binding energy as the difference of two total energies (ΔSCF), without and with a whole core hole. Its electron leaves the cell, the valence electrons relax, and the atoms and the other core electrons are held. The hole has no spin, and there is no spin–orbit coupling. Such an energy holds a constant of the PAW file, so only its shift is given, from a reference in the same supercell. Our own code aligns each cell with the perfect one by its far atoms' core levels, and takes out the potential of a charged defect's images, as Kumagai and Oba's point charges (Phys. Rev. B 89, 195205) in the crystal's calculated static permittivity. Bader charges are from critic2, with the smooth valence density summed in the whole density's basins, so they can differ from all-electron ones. The warm-ups start from neutral atoms' density, which in a charged cell draws a harmless warning from VASP's mixer (BRMIX).", "definitions": "A positive shift is to a higher binding energy. It's that between two peaks of one sample, with one Fermi level, in the limit of few defects. A defect that moves the Fermi level also moves all the peaks together, which isn't counted. A charged defect's own potential is counted, with no screening by free carriers or by a nearby defect of the other sign. The initial-state part is from the Kohn–Sham core level in the ground state, and the screening part is the rest, which is negative where the electrons screen the hole better than at the reference. The final state is the one that an SCF with a closed shell reached, and there are no satellites, widths or intensities. Few atoms lie beside a dilute defect, so a shift doesn't show that its peak could be seen. A small v is a vacancy.", "lab_check": "This method missed its lab check, whose mark was a mean miss of 25%. On 36 shifts of a host's atom with one or two known bonds changed, r²SCAN's mean miss was 0.63 eV, or 56% of the measured shifts' mean size (59% in HSE06 and 52% in PBEsol). Of the 34 that were measured at 0.3 eV or more, it gave 33 the right sign and 1 almost no shift, but it gave the smaller shift of Si–H in silicon the wrong sign. All are lines of O, C, Si, Ge or As, so no metal's line was checked, and none was measured at a lone defect in a bulk crystal. They are of the same bond at a surface, at an interface or in a film, where its strain, screening and charge differ. Our shift was too large in 13 of the 14 where our defect was charged (mostly O–H), and too small in 15 of the 22 where it was neutral. On 6 shifts between two forms of a guest, mostly in heavily doped or implanted samples, r²SCAN's mean miss was 2.55 eV (89%), with every sign right. Most of that miss is from two shifts in SiO₂ between forms of opposite charge, which it made about 2.5 times too large.", "known_error": "In our tests in r²SCAN, a cell about twice as large moved 35 shifts at 16 charged defects by a mean 0.02 eV (1.5% of their mean size) and at most 0.08, and 12 shifts at 6 neutral ones by a mean 0.04 eV (6%) and at most 0.15, at a deep defect in silicon. A cutoff of 600 eV with harder PAW files for the light elements moved 20 shifts by a mean 0.01 eV (0.7%). Like atoms' core levels in the perfect cells differ by up to 0.04 eV, and mostly by under 0.01, so a shift of under 0.1 eV means little. Searching 61 defects again, with three times the random moves, found a lower state at 7 of their 183 stable charges (4%).", "notes": ["In our test on one pair of gas molecules, the frozen core of this PAW file for Ta made the Ta 4f shift 16% larger than all-electron ΔSCF's in PySCF.", "In our tests on a few gas molecules, this PAW file for Hf, with its frozen core, made Hf 4f shifts from the HfO₂ molecule's line about 0.3 eV (19%) larger than all-electron ΔSCF's in PySCF."], "lines": [{"line": "C 1s", "atom": "C1", "which": "the defect's own C", "neighbours_in_r²SCAN": "1 Ta at 1.96 Å and 3 Hf at 2.17 to 2.22 Å", "Bader_charge_in_r²SCAN_e": -1.72, "against": "the line of C_i(+4) in the same crystal", "shift_eV": {"r²SCAN": -11.65, "HSE06": -11.75, "PBEsol": -10.95}, "agreement_between_methods": "The three methods agree on the sign. They span 0.80 eV, or 7% of their mean size.", "parts_in_r²SCAN_eV": {"initial_state": -10.15, "screening": -1.5}, "alignment_and_images_included_in_r²SCAN_eV": -1.01, "reference_sites_in_r²SCAN": [{"neighbours": "4 O at 1.39 to 1.43 Å and 4 Hf at 2.61 to 2.81 Å", "Bader_charge_e": 2.1}]}, {"line": "Ta 4f", "atom": "Ta2", "which": "the defect's own Ta", "neighbours_in_r²SCAN": "1 C at 1.96 Å and 6 O at 2.02 to 2.28 Å", "Bader_charge_in_r²SCAN_e": 2.65, "against": "the line of Ta_Hf(+1) in the same crystal", "shift_eV": {"r²SCAN": -2.12, "HSE06": -2.25, "PBEsol": -1.96}, "agreement_between_methods": "The three methods agree on the sign. They span 0.29 eV, or 14% of their mean size.", "parts_in_r²SCAN_eV": {"initial_state": -1.79, "screening": -0.33}, "alignment_and_images_included_in_r²SCAN_eV": -0.37, "reference_sites_in_r²SCAN": [{"neighbours": "7 O at 1.94 to 2.21 Å", "Bader_charge_e": 2.94}]}, {"line": "Hf 4f", "atom": "Hf6", "which": "the Hf whose bonds the defect changes most, or one of several such, which is on or near a site of its own, 2.2 Å from the nearest part of the defect", "neighbours_in_r²SCAN": "6 O at 2.06 to 2.28 Å and 1 C at 2.17 Å", "Bader_charge_in_r²SCAN_e": 2.53, "against": "the line of Hf in the perfect crystal", "shift_eV": {"r²SCAN": -0.96, "HSE06": -0.98, "PBEsol": -0.88}, "agreement_between_methods": "The three methods agree on the sign. They span 0.10 eV, or 11% of their mean size.", "parts_in_r²SCAN_eV": {"initial_state": -0.67, "screening": -0.29}, "alignment_and_images_included_in_r²SCAN_eV": -0.23, "reference_sites_in_r²SCAN": [{"neighbours": "7 O at 2.04 to 2.25 Å", "Bader_charge_e": 2.65}]}], "structure_in_r²SCAN": {"shape": "One C lies on a 4-fold site of O, with 1 Ta at 1.96 Å, 3 Hf at 2.17 to 2.22 Å and 4 O at 2.63 to 2.74 Å. One Ta lies on a 7-fold site of Hf, with 1 C at 1.96 Å and 6 O at 2.02 to 2.28 Å. Those two atoms are 1.96 Å apart. The site of O that holds C is of kind 1 of 2, which has 4 Hf at 2.14 to 2.25 Å in the perfect crystal.", "largest_force_eV_per_Å": 0.02, "triplet_above_the_closed_shell_at_this_structure_and_k_point_eV": 3.0, "nearest_and_most_shifted_atoms": {"columns": "atom, x, y and z (Å from the defect's middle), Bader charge (e), and initial-state shift (eV; C 1s, Hf 4f, O 1s and Ta 4f) from its own site in the perfect crystal, or for one of the defect's own atoms from its reference", "rows": ["C1 -0.268 -0.674 -0.656 -1.72 -10.15", "Ta2 0.268 0.674 0.657 +2.65 -1.79", "O3 1.470 2.155 -0.004 -1.28 +0.04", "O4 1.999 -0.331 1.004 -1.27 +0.01", "O5 -1.247 1.796 1.661 -1.34 -0.08", "Hf6 -1.861 -1.818 0.279 +2.53 -0.67", "Hf7 0.703 -2.254 -1.866 +2.56 -0.54", "Hf8 -1.434 0.283 -2.282 +2.55 -0.64", "O9 -0.755 -0.784 1.983 -1.33 -0.14", "O10 1.045 1.364 2.643 -1.29 -0.25", "O11 -0.857 1.876 -0.915 -1.33 -0.24", "O12 -2.707 -1.182 -1.598 -1.29 -0.35", "O13 0.111 -0.834 -3.364 -1.35 -0.25", "O14 -0.836 -3.461 -0.897 -1.35 -0.27", "O15 2.501 -1.248 -1.631 -1.29 -0.21", "O16 1.521 -2.993 0.004 -1.29 -0.24", "O17 -3.114 -0.383 1.053 -1.30 -0.27", "O18 -3.200 1.389 -2.583 -1.30 -0.29", "O19 -3.626 -2.974 -0.008 -1.30 -0.33", "O20 1.906 -3.831 -2.603 -1.30 -0.34"]}, "references": {"C_i(+4)": "One C lies between the sites, with 4 O at 1.39 to 1.43 Å and 4 Hf at 2.61 to 2.81 Å. Of the host's other atoms, these have drawn apart: Hf–O from 2.14 to 2.90 Å, O–Hf from 2.16 to 2.97 Å and Hf–O from 2.14 to 2.81 Å.", "Ta_Hf(+1)": "One Ta lies on a 7-fold site of Hf, with 7 O at 1.94 to 2.21 Å."}, "primitive_cell_Å": ["5.1136 0.0000 -0.0068", "0.0000 5.1816 0.0000", "-0.8647 0.0000 5.2237"], "supercell_matrix": [[-1, 2, -1], [1, 2, 1], [2, -1, -1]], "nearest_image_Å": 12.4}, "run_times": ["r²SCAN relaxation in VASP, with core levels and a triplet's single point, 3 runs (144 to 145 atoms): 564 to 895 s each on 16 vCPUs (AMD EPYC, Intel Xeon).", "r²SCAN relaxation of the perfect cell in VASP, with core levels and Bader charges (144 atoms): 341 s on 16 vCPUs (AMD EPYC).", "r²SCAN single point in VASP, and its Bader charges in critic2, 4 runs (144 to 145 atoms): 246 to 274 s each on 16 vCPUs (AMD EPYC, Intel Xeon).", "r²SCAN single points without a core hole and with each, in VASP, from a semilocal warm-up, 5 runs (144 to 145 atoms): 415 to 1,116 s each on 16 vCPUs (AMD EPYC, Intel Xeon).", "HSE06 single point without a core hole, in VASP, from a semilocal warm-up, 4 runs (144 to 145 atoms): 1,096 to 2,085 s each on 16 vCPUs (AMD EPYC, Intel Xeon).", "HSE06 single point with a core hole, in VASP, from a semilocal warm-up, 8 runs (144 to 145 atoms): 1,254 to 2,245 s each on 16 vCPUs (AMD EPYC, Intel Xeon).", "PBEsol single points without a core hole and with each, in VASP, from a semilocal warm-up, 5 runs (144 to 145 atoms): 272 to 549 s each on 16 vCPUs (AMD EPYC).", "PBEsol single point without a core hole, in VASP, from a semilocal warm-up (144 atoms): 222 s on 16 vCPUs (AMD EPYC)."]}